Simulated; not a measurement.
{"formula": "RbTmO2", "space_group": "R-3m", "property": "point defect", "of": {"defect": "Ba on Rb's site"}, "method": {"name": "HSE06 supercell at one k-point, with the atoms held where r²SCAN left them after a search in PBEsol, and corrected for its size", "program": "VASP 6.6.1, with our DFT code for the band gap and the permittivities, and pydefect 0.10.1 for the correction"}, "notes": ["Charges from +1 to −3 were calculated, in a supercell of 48 atoms whose images lie 9.6 Å apart. There, at one mean-value k-point, away from Γ, VASP relaxed 18 defect structures with PBEsol, and then, with r²SCAN, the best at each charge that the defect held. A relaxation stops, often at its first step in the second functional, once it is predicted to gain under 4 meV more in the first or 8 meV in the second, and that gain is counted. One that runs out of steps may have up to 50 meV left. The size correction (after Kumagai and Oba) uses a static permittivity of 9.8 to 15.9 by axis.", "Only the nearest neighbours are listed, so longer bonds may be left out.", "The remaining notes are on the crystal's structure and ground state.", "Tm is calculated as trivalent, with its 4f electrons held in the core, so their moment and levels are left out. Its PAW file is pslibrary's, regenerated with an added f projector that was set by agreement with VASP.", "Tm's empty 4f level may really lie below the conduction band, and narrow the gap.", "The gap in r²SCAN is usually too narrow, unless a real 4f level lies inside it."], "caution": "Some of these results are doubtful; see the notes after them.", "structure": {"cell": {"a": 3.413, "c": 19.455}, "sites": [["Rb", "3a", 0, 0, 0], ["Tm", "3b", 0, 0, 0.5], ["O", "6c", 0, 0, 0.2244]], "relaxed_in": "r²SCAN", "starting_structure": "a measured one from the Crystallography Open Database"}, "values": {"host_band_gap_eV": 5.16, "stable_charges": [1, 0], "further_charges_may_be_stable": true, "transition_levels": [{"charges": "+1/0", "above_valence_band_eV": null, "below_conduction_band_eV": null}]}, "ground_state": {"method": "r²SCAN", "program": "our DFT code", "energy_above_hull_meV_per_atom": 0, "magnetic_order_without_4f_moments": "none"}, "notes_on_the_results": {"notes": ["VASP then ran HSE06 on three of the defect's structures and on the perfect cell, with the atoms held. Those are the states that were stable in r²SCAN or might become so, and the hybrid hasn't tested any other charge. The valence-band top is the perfect cell's highest level, moved by r²SCAN's step from its k-point to the true top, and the gap of 5.2 eV is HSE06's by our DFT code. The 4f electrons of Tm are held in the core, so any band edge, level or trapping that they would bring is left out.", "As the Fermi level rises through the gap, the defect's charge goes from +1 to 0. (+1/0) isn't settled: at a charge of 0, the study in r²SCAN, with self-interaction taken out, traps its electron, and the hybrid binds it less than that study does, and by under 0.6 eV if at all, on a structure from that study. It isn't known whether the defect can turn negative.", "Counting from the valence-band top, the study from r²SCAN's energies, in the same gap, has (+1/0) at 4.29 eV. That study's energy at a charge of 0 isn't plain r²SCAN's, whose self-interaction tends to spread a carrier. The trapped electron's energy is taken from its orbital, as calculated in the same structure without that carrier. Not all of that study's levels are settled.", "At a charge of +1, it has 6 O at 2.78 Å and 6 Rb at 3.48 to 3.51 Å, where Rb had 6 O at 2.89 Å and 6 Rb at 3.41 Å.", "With self-interaction taken out, the study in r²SCAN traps an electron 0.86 eV from the conduction-band bottom, at a charge of 0. Methods can differ by half an eV or more on such a carrier, even on one structure.", "At a charge of −1 the extra electrons spread widely from each of the search's usual starting structures that settled in PBEsol, whose conduction band lies too low. So four distorted starting structures were relaxed again at a k-point where that band lies 0.32 eV higher. The lowest structure that kept those electrons localised gave no such state back at the usual k-point, with its atoms held. A DX centre isn't ruled out.", "These further numbers aren't settled. A state at a charge of 0 isn't counted, since a carrier is bound less than in r²SCAN with its self-interaction taken out. If it is counted, then by HSE06's own states, at +1 and 0, (+1/0) lies 0.52 eV below the conduction-band bottom.", "No starting structure put a second electron into the first one's distortion, so a state with two may lie lower than any here, which would deepen its level or add one.", "HSE06 often makes so wide a gap too narrow, by a few tenths of an eV or, in the widest, by over 2 eV, so levels may lie further from one edge or both than is given, and one just inside the true gap may be missed.", "Another form of this crystal is 2 meV per atom lower, so this one may be unstable to a distortion that this supercell can't hold."], "on_the_method": {"known_error": "Twenty donors' levels were 0.13 eV from measured ones on average, but the eight deeper than 0.1 eV were 0.3 off and the worst 1.2."}}, "run_times": {"this_property": ["Our DFT code, r²SCAN single point (4 atoms, 196 k-points): 5 s on 4 vCPUs (Intel Xeon).", "Our DFT code, HSE06 single point with band energies (4 atoms, 100 k-points, bands at 1 k-point): 30 s on 16 vCPUs (Intel Xeon).", "Our DFT code, r²SCAN single point with band energies (4 atoms, 432 k-points, bands at 4 k-points): 6 s on 4 vCPUs (Intel Xeon).", "Our DFT code, r²SCAN DFPT Γ-point phonons, permittivity and Born charges with their ground state (4 atoms, 196 k-points, 256-point k-mesh for the field's response in a reduced basis, 672-point k-mesh for the sum of the electric susceptibility): 2.7 min on 4 vCPUs (Intel Xeon).", "pydefect, finite-size charge corrections, 28 runs: 1 to 4 s each on 4 vCPUs, summing to 67 s.", "Its runs, timed or not, include those on the perfect crystal, and the semilocal search for the defect's structures."]}}